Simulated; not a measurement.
{"formula": "V3Co", "space_group": "Pm-3n", "property": "surface energy and work function", "of": {"face": "(1 1 1)", "termination": "half a plane of Co, with 3 V at 0.67 Å beneath it as cut"}, "method": {"name": "r²SCAN on a slab", "program": "dft", "known_error": "In our r²SCAN tests, work functions were 0.2 eV too low on average and up to 0.7 (37 faces of 16 crystals), and five elements' mean surface energies within 21% of measurement; compounds' are untested."}, "notes": ["The slab has no spin, so any moment that Co would take up at the face is left out.", "The surface stress is rough: in our test on one face of a metal, it went from 0.8 to 1.9 N/m with the mesh and the thickness.", "The cut leaves half of one plane on each side, and a face that ends in a whole plane can have very different values.", "The cut breaks 40.7 V–V (2.31 to 2.83 Å) and 32.5 V–Co (2.58 Å) bonds per nm², for the two new faces together.", "The slab is bare and stoichiometric. A learned potential (PET-OMat) chose its cut and starting positions, from which r²SCAN relaxed it. A reconstruction may have been missed, and no other thickness was tried."], "structure": {"cell": {"a": 4.616}, "sites": [["V", "6c", 0.25, 0, 0.5], ["Co", "2a", 0, 0, 0]], "relaxed_in": "r²SCAN", "starting_structure": "a calculated one from the Materials Project", "slab": {"atoms": 64, "thickness_A": 10.7, "surface_cell": {"a": 6.53, "b": 11.31, "gamma": 90.0}}}, "values": {"surface_energy_J_per_m2": 3.28, "work_function_eV": 3.89, "tensile_surface_stress_averaged_over_directions_N_per_m": 3.0, "outer_atoms_move_out_from_slab_middle_A": {"Co": -0.34}}, "ground_state": {"method": "r²SCAN", "program": "dft", "energy_above_hull_meV_per_atom": 0, "magnetic_order": "none"}, "notes_on_the_results": {"notes": ["Another cut of this face gives 3.29 J/m², as the mean of its two sides."]}, "run_times": {"this_property": ["The learned potential PET-OMat, first guess at the structure, which DFT may not use (8 atoms): 9 s on 4 vCPUs (Intel Xeon).", "The learned potential PET-OMat, screening and relaxations of candidate slabs, 4 runs (at most 112 atoms): from 40 s (1 face) to 1.7 min (8 faces) on 16 vCPUs (AMD EPYC), summing to 4.3 min.", "r²SCAN relaxation in a fixed cell, 7 runs (cell with vacuum): from 2.2 min (24 atoms, 64 k-points, 6 steps) to 23 min (64 atoms, 24 k-points, 6 steps) on 16 vCPUs, summing to 54 min.", "r²SCAN single point, 11 runs: from 28 s (16 atoms, 1,215 k-points) to 9.7 min (64 atoms, 45 k-points, cell with vacuum) on 16 vCPUs, summing to 36 min.", "r²SCAN single point, 3 runs (8 atoms): from 18 s to 54 s (both of those: 2,160 k-points) on 4 vCPUs (AMD EPYC), summing to 1.9 min.", "Together these used 25 vCPU-hours.", "These runs were for 7 cuts of its faces together."]}}